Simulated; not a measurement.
{"formula": "MgRh6As4", "space_group": "P-6m2", "property": "orbital make-up of the electronic states", "method": {"name": "r²SCAN, with Löwdin's projections of the states", "program": "our DFT code", "known_error": "In our tests on 61 crystals, our DFT code and VASP agreed within 0.05 eV on a centre and 1 point on a share nine times in ten, but another choice of orbitals often changes a share by 10 to 60% of itself, and typically moves a centre by 0.1 eV, or by 0.3 for an early metal's d and 0.7 for a metal's p."}, "notes": ["Our DFT code projects the states on free atoms' orbitals, made orthogonal by Löwdin's method, and our own script averages over energy, so counts and shares are approximate.", "A shell's centre is the mean energy of the middle 80% of its filled states, over all its element's atoms, and its marks are the means around their 10% and 90% points. Its count includes its share of the bonds, so a formally empty shell has one too.", "Energies are from the Fermi level, and states are counted down to −12 eV, or −17 for As 4s and As 4p. A shell may have gaps between its marks, so its centre is a mean and needn't be a level. Weight in a distant band can pull a mark far out, and the centre too.", "Densities of states are of both spins, and are converged to about 5%, except beside narrow peaks and in dips. Those at the Fermi level are averaged over about 0.1 eV, so beside a steep edge they take in its tail.", "The rest of the states lies in shells that aren't named, such as most elements' outer s, or in no orbital, as between the atoms. Most metals' empty p shells aren't projected on, so their neighbours' counts and shares take in part of that weight."], "structure": {"cell": {"a": 7.288, "c": 3.626}, "sites": [["Mg", "1a", 0, 0, 0], ["Rh", "3j", 0.5346, 0.4654, 0], ["Rh", "3k", 0.1937, 0.8063, 0.5], ["As", "1c", "1/3", "2/3", 0], ["As", "3k", 0.8134, 0.1866, 0.5]], "relaxed_in": "r²SCAN", "starting_structure": "a measured one from the Crystallography Open Database"}, "values": {"filled_shells": {"Rh 4d": {"electrons_per_atom": 8.3, "centre_eV": -2.94, "lower_mark_eV": -5.6, "upper_mark_eV": -1.1}, "As 4s": {"electrons_per_atom": 1.6, "centre_eV": -12.53, "lower_mark_eV": -13.5, "upper_mark_eV": -7.1}, "As 4p": {"electrons_per_atom": 3.5, "centre_eV": -5.14, "lower_mark_eV": -7.0, "upper_mark_eV": -1.9}}, "states_at_the_fermi_level_per_eV_per_atom": 0.44, "mean_states_per_eV_per_atom_in_ranges_from_the_fermi_level": {"−1.5 to 0 eV": 0.57, "−0.3 to 0 eV": 0.46, "0 to 0.3 eV": 0.5, "0 to 1.5 eV": 0.42}, "shares_at_the_fermi_level_percent": {"Rh 4d": 69, "As 4p": 20, "As 4s": 4, "the rest": 7}, "states_at_the_fermi_level_per_eV_per_atom_of_its_element": {"Rh 4d": 0.56, "As 4s": 0.047, "As 4p": 0.25}}, "ground_state": {"method": "r²SCAN", "program": "our DFT code", "energy_above_hull_meV_per_atom": 24, "magnetic_order": "none"}, "notes_on_the_results": {"notes": ["Within 1.5 eV of the Fermi level the density of states, per eV and atom and averaged over about 0.1 eV, is highest (1.25) at the lower end of that range. Within 1.5 eV of the Fermi level it is lowest (0.26) at +0.95 eV."]}, "run_times": {"this_property": ["Our DFT code, r²SCAN single point with density of states (11 atoms, 360 k-points, 2,178-point k-mesh for the density of states): 72 s on 16 vCPUs (Intel Xeon)."]}}